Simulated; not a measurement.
{"formula": "La3MgIn2", "space_group": "P-3m1", "property": "relaxed structure and formation energy", "method": {"name": "r²SCAN", "program": "dft", "known_error": "On alloys and other crystals with few anions or none in our tests, it missed measured formation enthalpies by 0.05 eV per atom and volumes by 1.5% on average. Its competing phases and elements may have used one too. Put on one zero, their energies agreed within 0.13 meV per atom in nine of ten, but about one magnetic run in fifty ended in another state."}, "notes": ["A learned potential took the relaxation's first steps, and DFT finished it. No distortion of lower symmetry was looked for, except any that an order of spins or orbitals brings, so the crystal may be unstable against one.", "The hull is built from a list of measured and predicted phases of these elements, in the same method. Most of those were relaxed by a learned potential and then loosely by DFT, which in a few left the potential's cell as it was.", "The states at the Fermi level are averaged over about 0.1 eV.", "A label such as La1 counts that element's sites, in the structure's order.", "The formation energy is relative to double hcp La, hcp Mg and tetragonal In.", "Our list of phases has no other structure of this formula, so none was compared."], "structure": {"cell": {"a": 5.604, "c": 13.741}, "sites": [["La", "2c", 0, 0, 0.2469], ["La", "2d", "1/3", "2/3", 0.0786], ["La", "2d", "1/3", "2/3", 0.5806], ["Mg", "2d", "1/3", "2/3", 0.3302], ["In", "1a", 0, 0, 0], ["In", "1b", 0, 0, 0.5], ["In", "2d", "1/3", "2/3", 0.8234]], "relaxed_in": "r²SCAN", "before_relaxation": {"source": "a calculated one from the Alexandria database", "space_group": "P-3m1", "cell": {"a": 5.595, "c": 13.71}, "sites": [["La", "2c", 0, 0, 0.248], ["La", "2d", "1/3", "2/3", 0.0802], ["La", "2d", "1/3", "2/3", 0.5813], ["Mg", "2d", "1/3", "2/3", 0.3309], ["In", "1a", 0, 0, 0], ["In", "1b", 0, 0, 0.5], ["In", "2d", "1/3", "2/3", 0.8257]]}}, "values": {"formation_energy_eV_per_atom": -0.491, "energy_above_hull_meV_per_atom": 28, "cohesive_energy_eV_per_atom": 3.54, "band_gap_eV": 0.0, "states_at_fermi_level_per_eV_per_atom": 0.72, "unenhanced_sommerfeld_coefficient_mJ_per_K2_per_mol_of_atoms": 1.7, "density_g_per_cm3": 5.96, "volume_Å3_per_atom": 31.15, "magnetic_order": "none", "dimensions_of_bonding": 3, "is_polar": false, "nearest_neighbours_Å": {"La–In": 3.34, "La–Mg": 3.43}, "neighbours": {"La1": "5 In (3 at 3.38, 1 at 3.39 and 1 at 3.48 Å), 3 Mg at 3.43 Å and 6 La (3 at 3.98 and 3 at 4.01 Å)", "La2": "7 In (3 at 3.41, 3 at 3.50 and 1 at 3.51 Å), 1 Mg at 3.46 Å and 6 La (3 at 3.89 and 3 at 3.98 Å)", "La3": "4 In (1 at 3.34 and 3 at 3.42 Å), 4 Mg (1 at 3.44 and 3 at 3.46 Å) and 6 La (3 at 3.92 and 3 at 4.01 Å)", "Mg": "8 La (3 at 3.43, 1 at 3.44 and 4 at 3.46 Å)", "In1": "8 La (2 at 3.39 and 6 at 3.41 Å) [cube]", "In2 and In3": "8 La at 3.34 to 3.51 Å"}, "shortest_distances_of_other_pairs_Å": {"Mg–In": 3.86}, "lowest_mixture_of_other_formulas": [{"formula": "LaMgIn", "space_group": "P-62m", "share_of_atoms": 0.5, "formation_energy_eV_per_atom": -0.542, "structure_is_by_analogy": true}, {"formula": "La5In3", "space_group": "I4/mcm", "share_of_atoms": 0.333, "formation_energy_eV_per_atom": -0.547, "structure_is_by_analogy": true}, {"formula": "La3In", "space_group": "P6_3/mmc", "share_of_atoms": 0.167, "formation_energy_eV_per_atom": -0.392, "structure_is_by_analogy": true}], "energy_above_that_mixture_meV_per_atom": 28}, "notes_on_the_results": {"notes": ["The La₃In in the mixture lies 6 meV per atom below a measured form, which is in space group Pm-3m (COD 1538828).", "The relaxed crystal is itself among the listed phases, one from Alexandria.", "No lower state came from starting with parallel or opposed spins."]}, "run_times": {"relaxation_and_ground_state": ["The learned potential PET-MAD, first guess at the structure, which DFT may not use (12 atoms): 10 s on 4 vCPUs (AMD EPYC).", "r²SCAN single point, 3 runs (12 atoms): from 15 s (144 k-points, light settings) to 27 s (36 k-points, spin-polarised) on 4 vCPUs (AMD EPYC), summing to 66 s.", "r²SCAN single point, 9 runs (12 atoms, 144 k-points, spin-polarised, light settings): 12 to 24 s each on 16 vCPUs (AMD EPYC), summing to 2.4 min.", "r²SCAN relaxation (12 atoms, 144 k-points, 5 steps): 12 s on 16 vCPUs (AMD EPYC).", "r²SCAN single point with band energies (12 atoms, 144 k-points, bands at 69 k-points): 15 s on 16 vCPUs (AMD EPYC).", "Together these used 50 vCPU-minutes."]}}